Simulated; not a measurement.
{"formula": "Si2Te3S", "space_group": "Cm", "property": "electronic permittivity and Born charges", "method": {"name": "HSE06 perturbation theory, with the ions held, on the structure from r²SCAN+rVV10", "program": "dft", "known_error": "In our tests of HSE06 on 19 crystals without moments, the electronic permittivity was typically 2% from the measured one, and at worst 35% too low."}, "notes": ["Those differ slightly, which adds to the error of any difference between the runs, and can by itself fail a check.", "The indices and the reflectance, at normal incidence, hold well below the gap and above the vibrations, and the polarisability is by Clausius and Mossotti's relation. A single permittivity is a mean over directions, and the single index and the reflectance follow from the mean electronic permittivity. The principal indices are listed lowest first, and the birefringence is their spread.", "Tensors have x along a and y in the plane of a and b, and a Born tensor is that of the atom at its site's listed position, with a row for each direction of the field. An element's sites are numbered in the structure's order.", "The structure's stability wasn't tested in HSE06.", "The values leave out spin–orbit coupling.", "The remaining notes are on the crystal's structure and ground state.", "Without spin–orbit coupling, a narrow gap in r²SCAN+rVV10 of a compound of Sb, Te, Hg or Tl can be too wide as well as too narrow."], "caution": "Some of these results are doubtful; see the notes after them.", "structure": {"cell": {"a": 11.691, "b": 6.172, "c": 6.511, "beta": 122.79}, "sites": [["Si", "4b", 0, 0.2403, 0], ["Te", "2a", 0.1334, 0, 0.366], ["Te", "2a", 0.3617, 0, 0.0793], ["Te", "2a", 0.6264, 0, 0.8926], ["S", "2a", 0.894, 0, 0.717]], "relaxed_in": "r²SCAN+rVV10", "starting_structure": "a calculated one from the Open Quantum Materials Database"}, "values": {"electronic_permittivity": 5.89, "refractive_index": 2.43, "principal_refractive_indices": [2.12, 2.415, 2.709], "birefringence": 0.589, "reflectance_below_the_gap": 0.173, "electronic_polarisability_Å3_per_formula_unit": 29.2, "electronic_permittivity_tensor": [[5.83, 0, -0.03], [0, 7.34, 0], [-0.03, 0, 4.5]], "born_charges_e": [{"site": "Si", "mean": 2.29, "tensor": [[1.51, -0.06, -0.18], [-0.02, 4.21, -0.19], [-0.04, -0.35, 1.15]]}, {"site": "Te1", "mean": -0.96, "tensor": [[-0.51, 0, -0.05], [0, -1.95, 0], [0, 0, -0.43]]}, {"site": "Te2", "mean": -0.94, "tensor": [[-0.81, 0, 0.22], [0, -1.59, 0], [-0.06, 0, -0.44]]}, {"site": "Te3", "mean": -0.97, "tensor": [[-0.95, 0, 0.37], [0, -1.76, 0], [0.24, 0, -0.22]]}, {"site": "S", "mean": -1.7, "tensor": [[-0.76, 0, -0.18], [0, -3.13, 0], [-0.1, 0, -1.22]]}]}, "ground_state": {"method": "r²SCAN+rVV10", "program": "dft", "energy_above_hull_meV_per_atom": 52, "magnetic_order": "none"}, "notes_on_the_results": {"notes": ["Where the gap without exact exchange is narrow or closed, as it is here, HSE06's electronic permittivity can be far off.", "The remaining notes are on the crystal's structure and ground state.", "In a separate calculation of its elastic constants at 0 K, a strain lowered the structure's energy, so it came out mechanically unstable. These values are for it undistorted."]}, "run_times": {"this_property": ["HSE06 single point (6 atoms, 48 k-points): 22 s on 16 vCPUs (AMD EPYC).", "HSE06 DFPT permittivity and Born charges with their ground state (6 atoms, 48 k-points): 14 min on 16 vCPUs (AMD EPYC).", "HSE06 DFPT permittivity and Born charges with their ground state (6 atoms, 196 k-points): 58 min on 32 vCPUs (AMD EPYC).", "r²SCAN DFPT permittivity and Born charges with their ground state (6 atoms, 48 k-points): 40 s on 16 vCPUs (AMD EPYC).", "r²SCAN DFPT permittivity and Born charges with their ground state (6 atoms, 120 k-points, further k-points of its own for the field's response): 25 s on 16 vCPUs (AMD EPYC).", "Together these used 35 vCPU-hours."]}}